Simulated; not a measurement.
{"formula": "OsSb2", "space_group": "Pnnm", "property": "an insulator's quasiparticle gap, as photoemission measures it", "method": {"name": "a repeat of G₀W₀, starting from the crystal as relaxed in r²SCAN", "program": "VASP 6.6.1", "settings": {"start": "r²SCAN"}, "as_run": ["G₀W₀ was repeated only on a coarser k-mesh and with the smaller bases, with no estimate of the repeat's own error. The corrections for finer meshes and for the largest basis are our DFT code's in both results, and are unchecked."], "by_quantity": ["band gap, least direct gap: G₀W₀ from r²SCAN"], "the_first_calculation_in_general": "One step of many-body perturbation theory corrects a starting functional's band edges for screened exchange and correlation. Excitons, phonons and spin–orbit coupling, which usually lower absorption edges, are left out. Started from r²SCAN it averaged 0.1 eV above 24 simple solids' measured gaps, and started from HSE06 0.3, scattering by 0.2. From r²SCAN, shallow filled d levels left gaps too narrow, by 1.4 eV in CuCl and 0.5 in ZnO, probably partly because our basis is incomplete. Our DFT code calculates the quasiparticle levels. Our own scripts extrapolate them in plane waves and k-points, interpolate the corrections onto the crystal's denser bands, and for heavy atoms may estimate spin–orbit coupling from its effect in r²SCAN."}, "caution": "Some of these results are doubtful; see the notes after them.", "structure": {"cell": {"a": 5.967, "b": 6.723, "c": 3.243}, "sites": [["Os", "2a", 0, 0, 0], ["Sb", "4g", 0.1819, 0.3589, 0]], "relaxed_in": "r²SCAN", "starting_structure": "a measured one from the Crystallography Open Database"}, "values": {"band_gap_by_G₀W₀_from_r²SCAN_in_eV": 0.86, "least_direct_gap_by_G₀W₀_from_r²SCAN_in_eV": 1.1, "excess_of_the_least_direct_gap_over_the_band_gap_by_G₀W₀_from_r²SCAN_in_eV": 0.24}, "notes_on_the_results": {"notes": ["VASP repeated G₀W₀ from r²SCAN on the ground state's structure, with its own PAW files, on 6 k-points. A band edge lies off that mesh, so the two codes are taken to differ there as they do on it. VASP also repeated the runs that extrapolate the basis, up to a cutoff of 165 eV in the screening, on a coarse mesh. The corrections for finer meshes and higher cutoffs are our DFT code's.", "Band gap by G₀W₀: 0.86 eV with VASP's runs in place of those of our DFT code, against 0.72 from our DFT code alone. The least direct gap is 1.10 eV, against 1.09.", "G₀W₀ was repeated only on a coarser k-mesh and with the smaller bases, with no estimate of the repeat's own error. The corrections for finer meshes and for the largest basis are our DFT code's in both results, and are unchecked."]}, "run_times": {"this_calculation": ["VASP, G₀W₀@r²SCAN quasiparticle energies with their ground state, 3 runs (6 atoms, 6 k-points): from 1.8 min (352 bands, 100 eV screening cutoff) to 4.2 min (688 bands, 165 eV screening cutoff) on 16 vCPUs, summing to 7.8 min."]}}